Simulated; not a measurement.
{"film": "CoSi2", "face": "CoSi₂(110)", "precursor": "Co(CO)3(NO)", "co_reactants": ["SiH4", "H2"], "about": "A calculated cycle of thermal atomic layer deposition (ALD), in growth on one face of the film itself, so it says nothing of nucleation on another material. Its values are calculated, and use a measurement only where they say so. The precursor and the process may never have been tried, and volatility wasn't calculated. * marks an adsorbed species, (g) a gas and (s) a solid. Formulas show which atoms are joined, and no multiple bonds.", "caveat": "In rev-vdW-DF2's tests of this slab with Cl, CO and an adatom, a finer k-mesh than the energies' moved an energy of adsorption by up to 0.03 eV (1.8%), a wider cell (where the site was the same) by 0.02 eV (1.3%), and more held layers by 0.03 eV (1.8%), where the percentages are of those energies' mean size.", "series": ["Thermal ALD on CoSi₂(110) with SiH4 and then H2, in which the metal's precursor changes", "Thermal ALD on CoSi₂(110) from Co(CO)3(NO), in which the co-reactant changes", "Thermal ALD from Co(CO)3(NO) and SiH4 and then H2, in which the film or its face changes"], "conditions": "Co(CO)3(NO) at 10 Pa for 2 s, then SiH4 at 100 Pa for 10 s, then H2 at 100 Pa for 10 s, each followed by 5 s in vacuum.", "method": {"slab": "The slab was cut from the crystal at rev-vdW-DF2's lattice (a = 5.349 Å), and is 7.6 Å thick, with its lowest 60% of atoms held and Co and Si outermost. In rev-vdW-DF2 its surface energy is 16% above that of the lowest face that was tried, (111), at chemical potentials midway between those of the film's equilibria with its two neighbouring solids.", "dft": "Plane-wave PAW DFT in our DFT code. Each adsorbed fragment and each step was calculated alone on a slab about 11 to 14 Å wide. Learned potentials proposed poses and paths, and rev-vdW-DF2 gave the structures and the adsorbates' harmonic vibrations. r²SCAN+rVV10, optB88-vdW and RPBE are single points on those. optB88-vdW is close kin to rev-vdW-DF2, so their agreement shows little. RPBE has no dispersion, and can leave a molecule unbound on those structures, which acts as a false barrier to its landing, so its kinetics means little for bulky precursors.", "network": "The steps were listed by rule: the loss of each ligand, the scissions of small fragments, chosen transfers of H and of ligands, and the ways to volatile products. A step outside that list may be faster. A metal complex or silane that any of our cycles doses is taken only in the pose in which it lands, even where a step makes it on the face. Some have a form that is lower by 0.2 to about 2 eV, so such a step can be far too slow. No step here joins C* to C2*, which can matter. ", "rates": "Harmonic transition-state theory, on the adsorbates' own modes less a saddle's lowest, with those under 50 cm⁻¹ raised to that, and ideal gases with their full entropy. There's no tunnelling, and equivalent paths count once. Diffusion and a molecule's landing in its adsorbed state are assumed to have no barrier. An atom joins or leaves a solid, with no barrier, as a bare adatom. On a flat face a lone one usually lies well above the solid, so the last ligand may leave more easily at a real step or island. A metal atom can also do so with one of the face's O, as at a kink, and in a further run with one halogen. Either can give etching, which may or may not be real. Where DFT's layers of a compound film's own elements, or of Al or Zn, gather into islands, atoms also pass straight between those and the solids, which can speed etching as well as growth, though a step's values are a lone adatom's. Other atoms first have to leave theirs.", "simulation": "Our own mean-field rate equations, with 15 sites a nm² and nothing fitted to measurements, ran from the clean face for up to 100 cycles. Residues can go on building up for thousands, so even a growth that isn't marked as still changing may later fall, or stop. By-products never return, one with a metal, Si or B but no C or H leaves no faster than its vapour pressure in that functional allows (where it isn't also a reactant, and the calculated solids and 100 Pa of O2 can make it up; RPBE's is often many powers of ten above the others', and can give false etching), and the face keeps its structure. In a cycle, residues stay on top and block the face, and a solid that their chemical potentials favour is only noted. The precursor was also run by itself, on the steps that all its cycles on this face share, and once more with its metal's carbides, nitrides, oxides and phosphides free to grow and one atomic layer of the film within reach. Any carbon of its own can also become graphite, with no barrier, in a third such run, and in no other. In those three its own O, and its N except on a nitride, are crowded as its other fragments are. No other solid has a surface of its own, so the model can miss the growth of an oxide that ends a real window. The cycles ended sooner only where they repeated exactly, or were very slow to integrate. Any others are marked as still changing if their deposit varied by over 5% plus 0.005 atoms a nm² in the last 30, unless they swing. A swing's mean can depend on the time steps. The metal and each calculated compound of the film's two elements can grow, with no barrier to nucleation or to mixing, though a bare metal atom reaches a compound only through its pure solid, and one atomic layer of the earlier film can react in each cycle, or in the whole of a reactant's run by itself. Many windows rest on that depth. Si or B that nothing takes up stays adsorbed, so its dose limits itself by assumption. Bare foreign adatoms that are under 1e-20 a site name no solid, unless the face also holds islands of them, or bare carbon chains.", "crowding": "A fragment's binding weakens as in DFT's layers of it, or of one with the same two or more atoms other than H, and steeply beyond the densest, which a small cell can make too sharp for a large ligand. Any other, and NH3, is raised by the layer's spreading pressure times its van der Waals footprint, and if it's volatile by at most its binding. Any attraction in DFT's layers is left out, unless single atoms gather into islands. A gas with a calculated vapour pressure counts as volatile above 1e-4 Pa, a sharp switch that can itself start or stop the growth. Only this cycle's own layers lend their curves, so another cycle on this face may crowd the same fragment differently. A molecule that may lie on top of the layer takes almost no room, so one that evaporates slowly can pile up past a layer. A metal complex's saddle is raised as its reactants are, and any other by the mean of its two sides. There are no hydrogen bonds between unlike species, so NH3 and H2O are hindered too much. In 5678 of our rev-vdW-DF2 calculations of a fragment or a saddle in a layer of another, made after this rule was chosen, the mean rise was 0.52 eV, and 0.80 eV by this rule, whose mean error was 0.50 eV (77% of the rises' mean size). 40% of those layers were of O, CO, Cl or F, and 75% on pure metals. A full layer can jam, since a step's products need their whole size in it, which can give a false lack of growth. Growth can be very sensitive to those sizes: making one residue 7% smaller cut one cycle's a hundredfold, and giving fragments that differ only in H their own sizes, in place of one, moved some onsets by over 200 K, in several functionals alike. The model also assumes that H crowds only H, that bare metal atoms crowd only each other, that a co-reactant's own O, N, halogen, Si, B, Al or Zn species crowd only each other (but for O beside a halide or oxide precursor), and that all the rest crowd each other. In DFT's layers those groups do crowd each other. The assumption stands in for a real layer's defects and for reactions on top of it, so the groups' amounts can add up to more than a real face holds. One further run has a single group."}, "checks_against_measurements": ["This model missed our pass mark against published processes (70% of each outcome right, and temperatures within 50 K, better than guessing their median and 75% in order). So did an earlier version, whose cases guided its changes. It ran at its own doses, on flat faces, and is fitted to no case, but wasn't built blind to any. Growth counted, self-limited or not, at any temperature that the paper tried, unless one foreign solid stayed favoured. The figures are rev-vdW-DF2's. Its new cases are too few for a pass. Of 6 processes that grew the metal, it grew it in 3, but all of those are just old cases with one more dose. In 6 that grew an oxide or a nitride, it grew no metal, but nothing else either. For 7 precursors, its temperatures of decomposition were a mean 219 K from the published ones (42% of the absolute temperature; +162 K with its sign), or 120 K (23%; +40 K) if their carbon can become graphite, against 85 K for guessing their median. Many of the published ones are only upper bounds, and one is disputed. On the old cases, which are no test of the changes, it grew the metal in 19 of the 24 that did (RPBE in 4, and rev-vdW-DF2 in 2 if every adsorbate crowds every other), and wrongly in 3 of the 11 that didn't. It was off by 78 K (16%; +58 K) in 18 lowest reported temperatures of growth, against 47 K for guessing, and by 267 K (50%; +255 K) in 8 of decomposition, or 126 K (24%; +37 K) with graphite, against 86 K. Temperatures outside 50 to 650 °C count as those ends, and without graphite 9 of the 15 precursors didn't decompose below 650 °C. Most of the processes that grew the metal burn the ligands of Ru, Rh or Ir, and none confirms the model's growth from a chloride, or of a silicide or an aluminide.", "The model also missed our pass mark on published processes for Co, Cu, Ni, Pt, W and four nitrides, with no silicide or aluminide among them. They were listed beforehand, but the model was then changed after runs on closely related cycles, and a few weren't calculated. In rev-vdW-DF2 it grew the metal in 13 of 15 that did (7 if every adsorbate crowds every other, and 4 in RPBE), though two of those were only a Cu precursor's own decomposition. The count stayed at 13 until more of nitrogen's steps were added, which made it 14, but that came after these results had been seen, so the gain is no test. It grew the metal in just 2 of 12 more that had been set aside as poorer tests. It grew a conducting nitride in 2 of 10 that did, and only from 450 °C. Of 28 that gave an oxide, another nitride or nothing, it wrongly grew the conductor in 11 (4 with that crowding), and nothing in 14. With O₂ or O₃ as the only co-reactant, all 12 processes of Co, Cu, Ni and W really gave oxides, but it gave the metal in 7. It was off by a mean 122 K (23% of the absolute temperature; +89 K with its sign) in 11 lowest reported temperatures of growth, most of all on the nitrides, against 79 K for guessing their median. In 11 temperatures of decomposition, many only bounds and none on Cu or Ni, it was off by 264 K (51%; +264 K), or 135 K (26%; +84 K) with graphite, against 66 K. Those figures count as 650 °C the 2 that didn't grow below that, and the 7 that didn't decompose (1 with graphite).", "Against the tabulated enthalpies of 26 whole reactions of 12 precursors (halides, carbonyls and RuO₄), for each molecule of precursor, the mean absolute error was 1.57 eV (47% of the mean size) in rev-vdW-DF2, 1.59 (47%) in r²SCAN+rVV10, 1.94 (57%) in optB88-vdW and 1.76 (52%) in RPBE. Every one was too far uphill in every method, so the methods' spread doesn't show this error. VASP repeated three of them in all but RPBE, and was a further 0.05 to 0.36 eV uphill (2% to 13% of the error). In rev-vdW-DF2, 93 differences between them of over 0.3 eV (5.1 on average) were 15% off, and 95% had the right sign. So rev-vdW-DF2 missed our pass mark (0.5 eV and 15%). For 3 that burn two precursors' ligands, the mean absolute error was 5.53 eV (8.9% of the mean size) in rev-vdW-DF2, 4.46 (7.1%) in r²SCAN+rVV10, 5.67 (9.1%) in optB88-vdW and 4.88 (7.8%) in RPBE. So rev-vdW-DF2 missed our pass mark (the same).", "Against 15 barriers of small molecules on Ru, Rh, Ir and NiAl, derived from measurements (three are those of functionals that match molecular beams, one of them RPBE), the mean absolute error was 0.41 eV (46% of the mean size) in rev-vdW-DF2, 0.50 (55%) in r²SCAN+rVV10, 0.35 (39%) in optB88-vdW and 0.16 (18%) in RPBE. On average rev-vdW-DF2 put the 7 from the gas 0.56 eV (77%) too low, the 5 splittings on the surface 0.29 eV (31%) too low and the 3 recombinations 0.28 eV (22%) too high. In rev-vdW-DF2, 29 differences between them of over 0.2 eV (0.87 on average) were 58% off, and 86% had the right sign. So rev-vdW-DF2 missed our pass mark (0.2 eV and 25%, with differences under 50% off and 85% right in sign). RPBE met it. Trends between faces are barely tested. No measured case had a halogen, a precursor or a large ligand, or was on Mo or a silicide.", "Against 9 binding energies of H, O and small molecules on Ru, Rh and Ir, derived from measurements, the mean absolute error was 0.33 eV (29% of the mean size) in rev-vdW-DF2, 0.49 (43%) in r²SCAN+rVV10, 0.33 (29%) in optB88-vdW and 0.29 (25%) in RPBE. In rev-vdW-DF2, all of them were too strong. RPBE's error is mostly that of NH₃ and two alkanes, which it binds too weakly or not at all. In rev-vdW-DF2, 7 differences between them of over 0.2 eV (0.61 on average) were 25% off, and 100% had the right sign. So rev-vdW-DF2 missed our pass mark (0.2 eV and 25%, with differences under 50% off and 85% right in sign). Trends between faces are barely tested. No measured case had a halogen, a precursor or a large ligand, or was on Mo or a compound."], "this_network": {"fragments": 52, "steps": {"with a saddle": 74, "with no saddle on their lowest proposed path": 1, "dropped, since a fragment of theirs falls apart by itself": 1}, "layers": 20}, "how_steps_are_given": "Each functional's list is the reaction energy and the barrier (electronic, in eV), and log10 of the rate constant per second at 200, 300 and 400 °C. All are for the bare face, and count from reactants that lie apart, so crowding changes them. A rate is the constant times each reactant's coverage, and a landing's is for one site at its dose's pressure. The bonds and the prefactor are rev-vdW-DF2's, and the prefactor goes with the electronic barrier at 300 °C. The lists of fastest steps rank only scissions, chosen transfers and desorption, and not additions or most other reverse steps, which may be faster.", "cycle": {"simulation": "rev-vdW-DF2's at 400 °C", "outcome": "self-limited growth, with solid Si3N4 favoured", "its last cycle's balance for each Co atom, to two figures, without traces but with side reactions, which an endless supply of gas can make huge": "Co(CO)3(NO)(g) + 2 SiH4(g) → CoSi2(s) + 3 CO(g) + 2.7 H2(g) + 0.39 N2(g) + 0.23 NH3(g) + H2O(g)", "route": "One closed route along that cycle's net flows, for one unit of CoSi2. Others run beside it, so its net reaction needn't be the balance. On balance this route takes up no H2.", "net": {"reaction": "Co(CO)3(NO)(g) + 2 SiH4(g) → CoSi2(s) + 3 CO(g) + 3 H2(g) + 1/2 N2(g) + H2O(g)", "electronic energy, and free energy at 200, 300 and 400 °C with each gas at 1 bar, in eV": {"rev-vdW-DF2": [-1.3, -4.04, -4.58, -5.13], "r²SCAN+rVV10": [-1.47, -4.21, -4.75, -5.3], "optB88-vdW": [-1.04, -3.78, -4.32, -4.86], "RPBE": [-1.02, -3.76, -4.3, -4.85]}, "agreement": "The functionals agree on the sign at 300 °C, where they differ by up to 0.45 eV, or 10% of its mean size.", "by_other_methods": {"about": "Enthalpy at 298 K, partly from measurement. The gases and the solid's free atoms are in each method, in Gaussians, with rev-vdW-DF2's vibrations. The atoms condense by their elements' measured enthalpies of sublimation (CRC Handbook, 2000), and a compound forms from its elements in rev-vdW-DF2. It has no spin–orbit coupling, whose lowering of a heavy atom would put deposition further downhill. No rate or simulation uses it. Against the tabulated enthalpies of 12 reductions of gaseous halides and oxides by H₂, the mean absolute error was 0.46 eV (20% of the mean size) in ωB97M-V, 0.55 (23%) in ωB97M(2) and 0.35 (15%) in CCSD(T). So ωB97M-V missed our pass mark (0.5 eV and 15%). On the 26 reactions by which the slabs' methods were checked, the mean absolute error was 0.72 eV (21% of the mean size) in ωB97M-V, 0.85 (25%) in ωB97M(2) and 0.32 (9.4%) in CCSD(T). On the 3 that burn ligands, the mean absolute error was 1.68 eV (2.7% of the mean size) in ωB97M-V, 1.68 (2.7%) in ωB97M(2) and 0.32 (2.1%) in CCSD(T) (on the 1 that gave a value). No scored case had Rh or Ir. The double hybrid ωB97M(2) can break down on Ni and Co complexes: it gives 4.0 eV for Ni(CO)4 → Ni + 4 CO, over twice CCSD(T)'s 1.9. No scored case had Co.", "enthalpy_at_25_°C_eV": {"ωB97M-V": -4.65, "ωB97M(2)": -0.93}}}, "doses": [{"dose": "Co(CO)3(NO)", "sum": "Co(CO)3(NO)(g) → Co* + 3 CO(g) + N* + O*", "steps": [{"step": "Co(CO)3(NO)(g) → Co(CO)3(NO)*", "rev-vdW-DF2": [-2.38, 0.0, 3.8, 3.7, 3.7], "r²SCAN+rVV10": [-2.78, 0.0, 3.8, 3.7, 3.7], "optB88-vdW": [-2.38, 0.0, 3.8, 3.7, 3.7], "RPBE": [-0.88, 0.0, 3.8, 3.7, 3.7]}, {"step": "Co(CO)3(NO)* → Co(CO)3* + NO*", "rev-vdW-DF2": [-0.41, 0.0, 12.5, 12.5, 12.5], "r²SCAN+rVV10": [-0.42, 0.04, 12.1, 12.1, 12.2], "optB88-vdW": [-0.39, 0.0, 12.7, 12.6, 12.6], "RPBE": [-0.86, 0.0, 13.0, 13.1, 13.0], "bonds_at_the_saddle": "Co–O 2.60 Å", "log10_prefactor": 12.5}, {"step": "Co(CO)3* → Co(CO)2* + CO*", "rev-vdW-DF2": [-0.3, 0.31, 9.8, 10.4, 10.8], "r²SCAN+rVV10": [-0.3, 0.44, 8.4, 9.2, 9.7], "optB88-vdW": [-0.36, 0.28, 10.1, 10.6, 10.9], "RPBE": [-0.39, 0.3, 9.9, 10.4, 10.8], "bonds_at_the_saddle": "Co–C 2.16 Å", "log10_prefactor": 13.1}, {"step": "Co(CO)2* → Co(CO)* + CO*", "note": "Its lowest proposed path had no saddle. Any further barrier is the height of a pose on that path over the lowest one.", "rev-vdW-DF2": [-1.37, 0.12, 12.2, 12.5, 12.7], "r²SCAN+rVV10": [-1.51, 0.19, 11.4, 11.8, 12.1], "optB88-vdW": [-1.23, 0.22, 11.1, 11.6, 11.9], "RPBE": [-1.32, 0.22, 11.1, 11.6, 12.0], "log10_prefactor": 13.5}, {"step": "Co(CO)* → Co* + CO*", "rev-vdW-DF2": [-0.18, 6.8, 7.8, 8.5], "r²SCAN+rVV10": [-0.1, 0.66, 5.8, 7.0, 7.8], "optB88-vdW": [-0.23, 0.59, 6.5, 7.6, 8.3], "RPBE": [-0.23, 0.62, 6.2, 7.3, 8.1], "bonds_at_the_saddle": "Co–C 2.11 Å", "log10_prefactor": 12.7}, {"step": "NO* → N* + O*", "rev-vdW-DF2": [-2.87, 0.26, 9.7, 10.0, 10.3], "r²SCAN+rVV10": [-3.23, 0.23, 10.0, 10.3, 10.6], "optB88-vdW": [-3.03, 0.07, 11.6, 11.7, 11.7], "RPBE": [-2.36, 0.64, 5.6, 6.7, 7.5], "bonds_at_the_saddle": "N–O 1.80 Å", "log10_prefactor": 12.3}, {"step": "CO* → CO(g)", "times": "3", "rev-vdW-DF2": [1.72, 1.72, -1.8, 1.2, 3.3], "r²SCAN+rVV10": [1.85, 1.85, -3.2, 0.1, 2.4], "optB88-vdW": [1.71, 1.71, -1.7, 1.3, 3.4], "RPBE": [1.39, 1.39, 1.7, 4.1, 5.8], "log10_prefactor": 16.3}]}, {"dose": "SiH4", "sum": "Co* + 2 SiH4(g) + N* → CoSi2(s) + 4 H2(g) + 1/2 N2(g)", "steps": [{"step": "SiH4(g) → SiH3* + H*", "times": "2", "note": "No minimum was found for SiH4*, whose pieces stand for it.", "rev-vdW-DF2": [-1.28, 0.0, 5.2, 5.1, 5.1], "r²SCAN+rVV10": [-1.64, 0.0, 5.2, 5.1, 5.1], "optB88-vdW": [-1.17, 0.0, 5.2, 5.1, 5.1], "RPBE": [-0.72, 0.0, 5.2, 5.1, 5.1]}, {"step": "SiH3* → SiH2* + H*", "times": "2", "rev-vdW-DF2": [0.03, 0.17, 11.9, 12.2, 12.4], "r²SCAN+rVV10": [-0.13, 0.16, 12.1, 12.3, 12.5], "optB88-vdW": [0.15, 0.2, 11.6, 11.9, 12.2], "RPBE": [0.06, 0.19, 11.7, 12.0, 12.3], "bonds_at_the_saddle": "Si–H 2.33 Å", "log10_prefactor": 13.7}, {"step": "SiH2* → SiH* + H*", "times": "2", "rev-vdW-DF2": [-0.36, 0.02, 12.9, 12.9, 12.9], "r²SCAN+rVV10": [-0.53, 0.0, 13.0, 13.1, 13.1], "optB88-vdW": [-0.28, 0.09, 12.2, 12.3, 12.4], "RPBE": [-0.4, 0.0, 13.0, 13.1, 13.1], "bonds_at_the_saddle": "Si–H 2.02 Å", "log10_prefactor": 13.1}, {"step": "SiH* → Si* + H*", "times": "2", "rev-vdW-DF2": [0.36, 0.63, 7.0, 8.1, 8.9], "r²SCAN+rVV10": [0.41, 0.77, 5.5, 6.9, 7.9], "optB88-vdW": [0.27, 7.8, 8.8, 9.5], "RPBE": [0.41, 0.68, 6.4, 7.7, 8.5], "bonds_at_the_saddle": "Si–H 2.20 Å", "log10_prefactor": 13.7}, {"step": "2 H* → H2*", "times": "4", "rev-vdW-DF2": [0.13, 0.34, 10.7, 11.4, 11.8], "r²SCAN+rVV10": [0.29, 0.49, 9.2, 10.1, 10.7], "optB88-vdW": [0.09, 0.34, 10.7, 11.4, 11.8], "RPBE": [0.07, 0.31, 11.1, 11.7, 12.1], "bonds_at_the_saddle": "H–H 1.38 Å", "log10_prefactor": 14.4}, {"step": "H2* → H2(g)", "times": "4", "rev-vdW-DF2": [0.39, 0.39, 11.3, 11.8, 12.2], "r²SCAN+rVV10": [0.52, 0.52, 9.9, 10.7, 11.2], "optB88-vdW": [0.36, 0.36, 11.6, 12.1, 12.4], "RPBE": [0.22, 0.22, 13.0, 13.1, 13.1], "log10_prefactor": 15.3}, {"step": "2 N* → N2*", "times": "1/2", "rev-vdW-DF2": [0.05, 1.89, -7.2, -3.7, -1.2], "r²SCAN+rVV10": [0.32, 2.22, -10.7, -6.6, -3.7], "optB88-vdW": [0.15, 1.97, -8.0, -4.4, -1.8], "RPBE": [-0.55, 1.75, -5.7, -2.5, -0.2], "bonds_at_the_saddle": "N–N 1.85 Å", "log10_prefactor": 12.9}, {"step": "N2* → N2(g)", "times": "1/2", "rev-vdW-DF2": [0.66, 0.66, 9.0, 10.1, 10.8], "r²SCAN+rVV10": [0.71, 0.71, 8.5, 9.7, 10.5], "optB88-vdW": [0.68, 0.68, 8.8, 9.9, 10.6], "RPBE": [0.3, 0.3, 12.8, 13.1, 13.1], "log10_prefactor": 15.9}, {"step": "Co* → Co(s)", "reaction_energy_eV": {"rev-vdW-DF2": 1.18, "r²SCAN+rVV10": 1.08, "optB88-vdW": 1.07, "RPBE": 1.26}}, {"step": "1/2 Co(s) + Si* → 1/2 CoSi2(s)", "times": "2", "reaction_energy_eV": {"rev-vdW-DF2": -0.68, "r²SCAN+rVV10": -0.55, "optB88-vdW": -0.61}}]}, {"dose": "H2", "sum": "H2(g) + O* → H2O(g)", "steps": [{"step": "H2(g) → H2*", "rev-vdW-DF2": [-0.39, 0.0, 5.8, 5.7, 5.7], "r²SCAN+rVV10": [-0.52, 0.0, 5.8, 5.7, 5.7], "optB88-vdW": [-0.36, 0.0, 5.8, 5.7, 5.7], "RPBE": [-0.22, 0.0, 5.7, 5.5, 5.3]}, {"step": "H2* → 2 H*", "rev-vdW-DF2": [-0.13, 0.21, 12.0, 12.3, 12.5], "r²SCAN+rVV10": [-0.29, 0.2, 12.2, 12.5, 12.7], "optB88-vdW": [-0.09, 0.25, 11.7, 12.0, 12.3], "RPBE": [-0.07, 0.24, 11.8, 12.1, 12.3], "bonds_at_the_saddle": "H–H 1.38 Å", "log10_prefactor": 14.2}, {"step": "H* + O* → OH*", "times": "2", "rev-vdW-DF2": [0.55, 1.37, -0.8, 1.7, 3.4], "r²SCAN+rVV10": [0.66, 1.56, -2.8, 0.1, 2.0], "optB88-vdW": [0.6, 1.45, -1.6, 1.0, 2.9], "RPBE": [0.51, 1.36, -0.7, 1.8, 3.5], "bonds_at_the_saddle": "O–H 1.30 Å", "log10_prefactor": 13.8}, {"step": "2 OH* → H2O* + O*", "rev-vdW-DF2": [0.22, 0.34, 9.6, 10.0, 10.3], "r²SCAN+rVV10": [0.24, 0.41, 8.8, 9.4, 9.8], "optB88-vdW": [0.17, 0.33, 9.6, 10.1, 10.4], "RPBE": [0.04, 0.39, 9.0, 9.5, 9.9], "bonds_at_the_saddle": "O–H 1.19 Å, H–O 1.29 Å", "log10_prefactor": 13.0}, {"step": "H2O* → H2O(g)", "rev-vdW-DF2": [0.5, 0.5, 10.1, 10.9, 11.3], "r²SCAN+rVV10": [0.63, 0.63, 8.8, 9.7, 10.4], "optB88-vdW": [0.53, 0.53, 9.8, 10.6, 11.1], "RPBE": [0.19, 0.19, 13.0, 13.1, 13.1], "log10_prefactor": 15.3}]}]}, "competing_reactions": {"fastest_steps_of_each_reactant_and_ligand": {"Co(CO)3(NO)*": [{"step": "Co(CO)3(NO)* → Co(CO)3* + NO*", "values": "as above"}, {"step": "Co(CO)3(NO)* → Co(CO)2(NO)* + CO*", "rev-vdW-DF2": [-0.66, 7.1, 8.2, 8.9], "r²SCAN+rVV10": [-0.7, 0.54, 7.4, 8.4, 9.1], "optB88-vdW": [-0.73, 0.55, 7.3, 8.3, 9.0], "RPBE": [-0.7, 0.67, 6.0, 7.3, 8.2], "bonds_at_the_saddle": "Co–C 2.63 Å", "log10_prefactor": 13.1}, {"step": "Co(CO)3(NO)* → Co(CO)3(NO)(g)", "rev-vdW-DF2": [2.38, 2.38, -6.1, -1.7, 1.3], "r²SCAN+rVV10": [2.78, 2.78, -10.4, -5.3, -1.7], "optB88-vdW": [2.38, 2.38, -6.0, -1.7, 1.3], "RPBE": [0.88, 0.88, 9.9, 11.5, 12.5], "log10_prefactor": 19.2}], "H2*": [{"step": "H2* → 2 H*", "values": "as above"}, {"step": "H2* → H2(g)", "values": "as above"}], "CO*": [{"step": "CO* → CO(g)", "values": "as above"}, {"step": "CO* → C* + O*", "rev-vdW-DF2": [-0.12, 2.06, -9.5, -5.8, -3.2], "r²SCAN+rVV10": [-0.36, 2.14, -10.3, -6.5, -3.8], "optB88-vdW": [-0.15, 2.07, -9.5, -5.8, -3.2], "RPBE": [0.16, 2.39, -13.0, -8.6, -5.6], "bonds_at_the_saddle": "C–O 1.78 Å", "log10_prefactor": 12.4}], "NO*": [{"step": "NO* → N* + O*", "values": "as above"}, {"step": "NO* → NO(g)", "rev-vdW-DF2": [2.17, 2.17, -6.2, -2.4, 0.3], "r²SCAN+rVV10": [2.12, 2.12, -5.7, -2.0, 0.6], "optB88-vdW": [2.15, 2.15, -6.0, -2.2, 0.4], "RPBE": [1.78, 1.78, -2.1, 1.0, 3.2], "log10_prefactor": 16.7}]}, "the_precursor_alone": {"about": "One dose and purge of the precursor on the clean face at 400 °C, in rev-vdW-DF2's simulation.", "gases_given_off_less_taken_up_per_nm2": {"CO(g)": 22, "Co(CO)3(NO)(g)": -7.4, "N2(g)": 0.1}, "left_on_each_nm2": {"O*": 7.4, "N*": 7.2, "Co*": 4.5, "Si*": 2.0}, "one_of_its_routes": "Co(CO)3(NO)(g) → Co* + 3 CO(g) + N* + O*", "steps": [{"step": "Co(CO)3(NO)(g) → Co(CO)3(NO)*", "values": "as above"}, {"step": "Co(CO)3(NO)* → Co(CO)3* + NO*", "values": "as above"}, {"step": "Co(CO)3* → Co(CO)2* + CO*", "values": "as above"}, {"step": "Co(CO)2* → Co(CO)* + CO*", "values": "as above"}, {"step": "Co(CO)* → Co* + CO*", "values": "as above"}, {"step": "NO* → N* + O*", "values": "as above"}, {"step": "CO* → CO(g)", "times": "3", "values": "as above"}]}, "by_thermodynamics": {"about": "Each reactant's most favourable overall reaction by itself or with the film, whatever its rate, among the calculated solids and this network's gases, by rev-vdW-DF2's free energy at 300 °C.", "Co(CO)3(NO)": {"reaction": "27/4 CoSi2(s) + Co(CO)3(NO)(g) → 1/4 Si3N4(s) + 31/4 CoSi(s) + 2 SiO2(s) + 3 SiC(s)", "electronic energy, and free energy at 200, 300 and 400 °C with each gas at 1 bar, in eV": {"rev-vdW-DF2": [-16.1, -14.15, -13.77, -13.37], "r²SCAN+rVV10": [-17.57, -15.63, -15.24, -14.85], "optB88-vdW": [-16.54, -14.6, -14.22, -13.82], "RPBE": [-12.98, -11.04, -10.65, -10.26]}, "agreement": "The functionals agree on the sign at 300 °C, where they differ by up to 4.59 eV, or 34% of its mean size."}, "SiH4": {"reaction": "SiH4(g) → Si(s) + 2 H2(g)", "electronic energy, and free energy at 200, 300 and 400 °C with each gas at 1 bar, in eV": {"rev-vdW-DF2": [-0.24, -0.74, -0.84, -0.94], "r²SCAN+rVV10": [-0.18, -0.69, -0.78, -0.88], "optB88-vdW": [-0.2, -0.7, -0.8, -0.9], "RPBE": [0.0, -0.51, -0.6, -0.7]}, "agreement": "The functionals agree on the sign at 300 °C, where they differ by up to 0.24 eV, or 32% of its mean size."}, "H2": "none"}, "decomposition_in_the_gas": {"method": "Single points in Gaussian bases in our DFT code, on PBE0-D3(BJ) structures, for the single steps that a search with the learned potential OrbMol-v2 found likeliest. Saddles have transition-state theory's rates, and bonds that break without one a ceiling, from rejoining at every collision. The rates are for 10 Pa of the vapour in 100 Pa of N2, and are forward ones alone, so less is lost where the products rejoin. Surfaces, chains and routes of several steps aren't counted, and can be far faster. Against 5 measured rates of silanes' and aluminium alkyls' eliminations at high pressure, the rates were off by a mean factor of 18.1 in ωB97M-V, 19.8 in PBE0-D3(BJ) and 86.0 in r²SCAN-D4. As free-energy barriers, in ωB97M-V, 8 differences between them of over 0.2 eV (0.68 on average) were 29% off, and 100% had the right sign. So ωB97M-V missed our pass mark (tenfold, with differences under 50% off and 85% right in sign). No transition metal's rate was checked, nor the slowing at low pressure. These rates aren't in the simulation.", "Co(CO)3(NO)": {"fastest_at_400_°C": "Co(CO)3(NO) → Co(CO)2(NO) + CO", "doubts": ["Some of these results are doubtful; see the notes after them."], "log10 of a ceiling on the calculated channels' forward rate per second at 200, 300 and 400 °C": {"ωB97M-V": [3.1, 4.5, 5.4], "PBE0-D3(BJ)": [1.3, 3.2, 4.4], "r²SCAN-D4": [-2.5, 0.6, 2.5], "ωB97M(2)": [-10.8, -5.6, -2.1]}, "notes_on_the_results": {"doubts": ["The energy of Co(CO)3(NO) → Co(CO)2(NO) + CO by ωB97M(2) lies 78 kJ/mol outside the other functionals' 125 to 198 (all electronic). Either side may be wrong.", "CCSD(T)'s energy of Co(CO)3(NO) → Co(CO)2(NO) + CO isn't given, as its restricted orbitals can't hold opposed spins."]}}, "SiH4": {"fastest_at_400_°C": "SiH4 → SiH2 + H2", "doubts": ["This molecule is one of the check's. At 837 °C and high pressure, ωB97M-V's rate for single molecules is 7.4 times too slow."], "log10 of the calculated channels' forward rate per second at 200, 300 and 400 °C": {"ωB97M-V": [-13.9, -9.4, -6.3], "PBE0-D3(BJ)": [-14.8, -10.2, -6.9], "r²SCAN-D4": [-15.2, -10.5, -7.2], "ωB97M(2)": [-14.9, -10.2, -7.0], "CCSD(T)": [-14.4, -9.8, -6.7]}}, "H2": {"fastest_at_400_°C": "H2 → 2 H", "log10 of a ceiling on the calculated channels' forward rate per second at 200, 300 and 400 °C": {"ωB97M-V": [-39.8, -31.6, -25.8], "PBE0-D3(BJ)": [-38.0, -30.1, -24.5], "r²SCAN-D4": [-39.4, -31.3, -25.6], "ωB97M(2)": [-39.8, -31.6, -25.8], "CCSD(T)": [-40.2, -31.9, -26.1]}}}}, "simulated_growth": {"about": "Simulated every 25 °C. Growth is the metal's atoms a nm² in the last cycle, and counts from 0.15. It's unlimited, as in chemical vapour deposition, if it's over 30 or if a dose of the precursor by itself still deposits over a quarter as much after 200 to 1,900 s of it, on the shared steps, which lack any traps or routes that this cycle's add. That deposit may then still be changing, by tenfold or more. What one reactant deposits otherwise is named at about that share, and etching is a net loss of the metal. Such rates assume an endless supply of gas. Self-limited growth needn't be saturated, since the cycle may clear the residues that stop a reactant by itself. A window is where growth is self-limited, the metal's share of the deposit is within 9 at.% of the film's, the precursor doesn't go on depositing with its residues, and no foreign solid is named. One is named only if it's favoured at the end of every dose (in unlimited growth, of the precursor's), among the elements and the incomplete set of compounds, nearly all binary, that were calculated. The face also has to hold over one atom a nm² of each of its foreign elements, even if only in whole ligands, so a solid may be favoured within a window too. Of several, the one that gains most for each of its atoms is named, though another may be more stable. All four functionals put every checked deposition from a halide, a carbonyl or RuO4 too far uphill, by about half of its enthalpy's mean size, so a lack of growth, or etching, may be false even where they agree.", "doubt": "The precursor's carbon has no sink in the model's main runs, so any that stays shuts the face, and limits the growth by assumption. A lack of deposition by the precursor alone, or a window's upper end, is therefore no sign that it's stable. In the other limit, if its carbon can also become graphite with no barrier, which may be too easy, the precursor alone still stops up to 650 °C in rev-vdW-DF2. Other residues, or fragments that don't reach bare C, can still shut the face, so that is no sign of stability either. Near or below the simulated amounts of N* and O*, DFT's layers rebuild the face or react, so their saturation is unsure, and a real face may go on reacting.", "rev-vdW-DF2": {"outcomes": {"50 to 350 °C": "no growth of CoSi2, with solid Si3N4 favoured", "375 to 450 °C": "self-limited growth, with solid Si3N4 favoured", "475 to 650 °C": "self-limited growth, with solid SiO2 favoured"}, "°C": [100, 150, 200, 250, 300, 350, 400], "Co in a cycle": [0, 0, 0, 0.0071, 0.022, 0.083, 0.28], "Si in a cycle": [0, 0, 0, 0.014, 0.044, 0.17], "Co from the precursor alone, with no sink for its carbon": [0, 0, 0, 0, 0, 0.0084, 0.02], "Co from the precursor alone, if its residues can form solids, and its carbon graphite, with no barrier": [0, 0, 0, 0, 0, 0.0084, 0.02], "still_changing_in_the_last_cycle": "100 °C", "C left in broken ligands by its first dose": [0, 0, 0, 0, 0, 0, 0], "at_350_°C_where_the_cycles_give_no_growth": {"left_on_each_nm2": {"Si*": 15, "O*": 11, "N*": 5.0}}}, "r²SCAN+rVV10": {"outcomes": {"50 to 350 °C": "no growth of CoSi2, with solid Si3N4 favoured", "375 to 450 °C": "no growth of CoSi2, with solid SiO2 favoured", "475 to 650 °C": "self-limited growth, with solid SiO2 favoured"}, "°C": [100, 150, 200, 250, 300, 350, 400], "Co in a cycle": [0, 0, 0.012, 0.031, 0.041, 0.038, 0.027], "Si in a cycle": [0, 0, 0.025, 0.063, 0.081, 0.076, 0.054], "Co from the precursor alone, with no sink for its carbon": [0, 0, 0, 0, 0, 0, 0], "Co from the precursor alone, if its residues can form solids, and its carbon graphite, with no barrier": [0, 0, 0, 0, 0, 0, 0], "still_changing_in_the_last_cycle": "75 and 275 to 400 °C", "earlier_cycles_that_did_grow_where_the_last_doesn't,_if_ten_or_more": {"400 °C": 33}, "C left in broken ligands by its first dose": [0, 0, 0, 0, 0, 0, 0], "at_400_°C_where_the_cycles_give_no_growth": {"left_on_each_nm2": {"O*": 17, "Si*": 15, "N*": 0.091}, "most_limiting_step": "2 OH* → H2O* + O*, in the dose and purge of H2. Its barrier on the bare face is 0.41 eV. Made ten times faster both ways, it raises the growth a few cycles later from 0.026 to 0.22, the most of 16 tried that pile up no residue. Over the last 20 of 200 more cycles the mean growth is 0.24 with that haste, and 0.025 without."}}, "optB88-vdW": {"outcomes": {"50 to 425 °C": "no growth of CoSi2, with solid Si3N4 favoured", "450 to 475 °C": "no growth of CoSi2, with solid SiO2 favoured", "500 to 650 °C": "self-limited growth, with solid SiO2 favoured"}, "°C": [100, 150, 200, 250, 300, 350, 400], "Co in a cycle": [0, 0, 0, 0, 0, 0.015, 0.028], "Si in a cycle": [0, 0, 0, 0, 0, 0.031, 0.057], "Co from the precursor alone, with no sink for its carbon": [0, 0, 0, 0, 0, 0, 0.027], "Co from the precursor alone, if its residues can form solids, and its carbon graphite, with no barrier": [0, 0, 0, 0, 0, 0, 0.027], "still_changing_in_the_last_cycle": "50 and 375 to 425 °C", "earlier_cycles_that_did_grow_where_the_last_doesn't,_if_ten_or_more": {"400 °C": 12}, "C left in broken ligands by its first dose": [0, 0, 0, 0, 0, 0, 0], "at_400_°C_where_the_cycles_give_no_growth": {"left_on_each_nm2": {"Si*": 15, "O*": 15, "N*": 2.2}, "most_limiting_step": "The face is still slowly filling with O, of which the doses remove less than they bring."}}, "RPBE": {"outcomes": {"50 to 350 °C": "no growth of CoSi2, with solid Si3N4 favoured", "375 to 450 °C": "no growth of CoSi2, with solid SiO2 favoured", "475 to 650 °C": "self-limited growth, with solid SiO2 favoured"}, "°C": [100, 150, 200, 250, 300, 350, 400], "Co in a cycle": [0, 0, 0, 0.019, 0.074, 0.1, 0.12], "Si in a cycle": [0.006, 0, 0, 0.038, 0.15, 0.2, 0.25], "Co from the precursor alone, with no sink for its carbon": [0, 0, 0, 0, 0, 0.048, 0.03], "Co from the precursor alone, if its residues can form solids, and its carbon graphite, with no barrier": [0, 0, 0, 0, 0, 0.048, 0.03], "still_changing_in_the_last_cycle": "100 to 125 and 325 to 350 °C", "earlier_cycles_that_did_grow_where_the_last_doesn't,_if_ten_or_more": {"350 °C": 25, "375 °C": 32, "400 °C": 36}, "C left in broken ligands by its first dose": [0, 0, 0, 0, 0, 0, 0], "at_400_°C_where_the_cycles_give_no_growth": {"left_on_each_nm2": {"Si*": 15, "O*": 9.6, "N*": 0.45}, "most_limiting_step": "NO* → NO(g), in the dose and purge of Co(CO)3(NO). Its barrier on the bare face is 1.78 eV. Made ten times faster both ways, it raises the growth a few cycles later from 0.12 to 0.22, the most of 14 tried that pile up no residue. Over the last 20 of 200 more cycles the mean growth is 0.21 with that haste, and 0.12 without."}}, "rev-vdW-DF2, if every adsorbate crowds every other": {"50 to 375 °C": "no growth of CoSi2, with solid Si3N4 favoured", "400 to 425 °C": "self-limited growth, with solid Si3N4 favoured", "450 to 650 °C": "self-limited growth, with solid SiO2 favoured"}}, "one_simulated_cycle": {"about": "Cycle 100 of rev-vdW-DF2's simulation at 400 °C, on each nm². Only the largest amounts are given.", "doses": [{"dose": "Co(CO)3(NO)", "gases_given_off_less_taken_up": {"CO(g)": 0.84, "Co(CO)3(NO)(g)": -0.28, "N2(g)": 0.022}, "left_after_its_purge": {"Si*": 15, "O*": 13, "N*": 3.1, "Co*": 0.25}, "change_in_solids": {"CoSi2(s)": 0.028}}, {"dose": "SiH4", "gases_given_off_less_taken_up": {"H2(g)": 1.1, "N2(g)": 0.046}, "left_after_its_purge": {"Si*": 15, "O*": 13, "N*": 3.0}, "change_in_solids": {"CoSi2(s)": 0.25}}, {"dose": "H2", "gases_given_off_less_taken_up": {"H2(g)": -0.38, "H2O(g)": 0.28, "NH3(g)": 0.064, "N2(g)": 0.04}, "left_after_its_purge": {"Si*": 15, "O*": 13, "N*": 2.9}, "change_in_solids": {}}]}, "simulated_window_up_to_400_°C": {"rev-vdW-DF2": "none", "r²SCAN+rVV10": "none", "optB88-vdW": "none", "RPBE": "none", "agreement": "No functional has one.", "rev-vdW-DF2, if every adsorbate crowds every other": "none", "self-limited growth, without the window's other conditions": {"rev-vdW-DF2": "375 to 400 °C", "r²SCAN+rVV10": "none", "optB88-vdW": "none", "RPBE": "none"}}}